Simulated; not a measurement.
{"step": "OH* → H* + O*", "face": "Mo₅Si₃(110)", "about": "Part of a network of reactions for the thermal atomic layer deposition of Mo5Si3 on itself. The slab was cut from the crystal at rev-vdW-DF2's lattice (a = 9.661, c = 4.905 Å), and is 6.8 Å thick, with its lowest 39% of atoms held and Si outermost. In rev-vdW-DF2 it had the lowest surface energy of 18 endings of 3 low-index faces that aren't polar, each in its smallest cell, at chemical potentials midway between those of the film's equilibria with its two neighbouring solids. In rev-vdW-DF2's tests of this slab with Cl, CO and an adatom, a finer k-mesh than the energies' moved an energy of adsorption by up to 0.01 eV (0.7%), a wider cell (where the site was the same) by 0.010 eV (0.5%), and more held layers by 0.11 eV (5.8%), where the percentages are of those energies' mean size.", "method": "Plane-wave PAW DFT in our DFT code. rev-vdW-DF2 made the structures and vibrations, from starts that learned potentials proposed, and r²SCAN+rVV10, optB88-vdW and RPBE are single points on those structures. optB88-vdW is close kin to rev-vdW-DF2, so their agreement shows little, and RPBE has no dispersion, so it binds large fragments too weakly. A star marks what is adsorbed. Each fragment is alone in its cell on a clean face, where a film that grows is crowded and rough. Energies are electronic, with no zero-point energy unless they say so. The slab is Mo30Si24, with its lowest 21 atoms held, in a cell of 1.01 nm² by 22.5 Å, with a dipole correction. Its k-mesh is 2×2 shifted for structures and 3×3 for energies, which are extrapolated from a Gaussian smearing of 0.2 eV. Each energy had a search for lower electronic states. rev-vdW-DF2's also tested for a magnet, and the other methods have spin only where it found one. Wavenumbers are with the slab held still, so by the reduced mass the stretch of a bond to one of its atoms is too low, by up to about half where that atom is much the lighter. Reactants and products are each at their lowest found, and apart, from runs that aren't among those timed here. Atoms count as bonded within 1.22 times the sum of their covalent radii plus 0.1 Å, and hollows of different stacking aren't told apart.", "search": "The learned potential PET-MAD began 18 scans and 40 guesses with the bonds half made, and refined the lowest, which it also tried at 24 other places. Another learned potential climbed from 32 copies of the lowest tops. DFT tried 3 of the lowest paths, and a lower one may exist. Moves between sites and conformers are taken to be faster than the step. One calculator jumped between all these structures, which is the likely cause of any warning on its trajectory's energy.", "known_errors": ["Against 15 barriers of small molecules on Ru, Rh, Ir and NiAl, derived from measurements (three are those of functionals that match molecular beams, one of them RPBE), the mean absolute error was 0.41 eV (46% of the mean size) in rev-vdW-DF2, 0.50 (55%) in r²SCAN+rVV10, 0.35 (39%) in optB88-vdW and 0.16 (18%) in RPBE. On average rev-vdW-DF2 put the 7 from the gas 0.56 eV (77%) too low, the 5 splittings on the surface 0.29 eV (31%) too low and the 3 recombinations 0.28 eV (22%) too high. In rev-vdW-DF2, 29 differences between them of over 0.2 eV (0.87 on average) were 58% off, and 86% had the right sign. So rev-vdW-DF2 missed our pass mark (0.2 eV and 25%, with differences under 50% off and 85% right in sign). RPBE met it. Trends between faces are barely tested. No measured case had a halogen, a precursor or a large ligand, or was on Mo or a silicide.", "A random 162 steps were searched again on PET-MAD alone, about three times as hard and from another seed. In rev-vdW-DF2 its top was over 0.1 eV lower (about 14% of a typical barrier) in 24, and that much higher in 11. Only 10 of the lower ones were converged saddles that lead to the products, and those were at most 0.5 eV lower.", "As a test of the program alone, VASP made r²SCAN+rVV10 single points on the same structures for 1099 steps of smaller fragments without spin. Its barriers differed from our DFT code's by a mean 0.004 eV (0.6% of their mean size), and by at most 0.03."], "outcome": "The top is a saddle that was converged on DFT's forces, with a negative curvature along its mode. DFT relaxations from its two sides gave the structures before and after it. Those could stop at 0.05 eV/Å, so either may be a shelf and no true minimum.", "top_above_the_reactants_eV": {"rev-vdW-DF2": 0.96, "r²SCAN+rVV10": 1.05, "optB88-vdW": 0.98, "RPBE": 1.09, "range": "0.13 eV, 13% of their mean size (0.09 eV without RPBE)"}, "reaction_energy_eV": {"rev-vdW-DF2": -0.72, "r²SCAN+rVV10": -0.75, "optB88-vdW": -0.72, "RPBE": -0.58, "range": "0.17 eV, 25% of their mean size (0.03 eV without RPBE)", "signs": "agree"}, "rates": {"about": "By transition-state theory, at kT/h over the highest in free energy of the top and the two sides, with no tunnelling, diffusion or count of equivalent paths. Where two fragments meet, a constant is per site, and is to be multiplied by both coverages. The adsorbate's atoms vibrate harmonically on a rigid slab, with imaginary modes and those under 50 cm⁻¹ raised to that, which understates the entropy of what is loosely bound.", "°C": [200, 300, 400], "forward": {"rev-vdW-DF2_zero_point_change_to_the_top_eV": -0.17, "rev-vdW-DF2_prefactor_over_the_top_at_300_°C_per_s": "5.1e+12", "log10_rate_constant_per_s": {"rev-vdW-DF2": [4.3, 5.8, 6.8], "r²SCAN+rVV10": [3.3, 5.0, 6.1], "optB88-vdW": [4.0, 5.6, 6.7], "RPBE": [2.9, 4.6, 5.9], "range": [1.4, 1.2, 0.9], "range_without_RPBE": [1.0, 0.8, 0.7]}}, "backward": {"rev-vdW-DF2_zero_point_change_to_the_top_eV": -0.06, "rev-vdW-DF2_prefactor_over_the_top_at_300_°C_per_s": "1.1e+13", "log10_rate_constant_per_s": {"rev-vdW-DF2": [-4.2, -1.1, 1.0], "r²SCAN+rVV10": [-5.6, -2.3, 0.1], "optB88-vdW": [-4.5, -1.4, 0.8], "RPBE": [-4.1, -1.1, 1.0], "range": [1.5, 1.2, 0.9], "range_without_RPBE": [1.4, 1.2, 0.9]}}}, "in_rev-vdW-DF2": {"apart": {"OH*": "O to 2 Mo", "H*": "H to 2 Mo", "O*": "O to 2 Mo and 1 Si"}, "along_the_path": {"before": {"eV_against_the_top_on_the_structures_mesh": -0.89, "parting_O1–H2_Å": 0.97, "bonded": "O to 2 Mo"}, "top": {"eV_against_the_top_on_the_structures_mesh": 0.0, "parting_O1–H2_Å": 1.36, "bonded": "O to 2 Mo; H to 1 Si"}, "after": {"eV_against_the_top_on_the_structures_mesh": -0.54, "parting_O1–H2_Å": 2.42, "bonded": "O to 2 Mo; H to 1 Si"}}, "at_the_top": {"bonds_to_the_slab_Å": {"O1–Mo(s)": [2.0, 2.0], "H2–Si(s)": [1.67]}, "bader_charge_e": -1.03, "bader_charges_e": {"O1": -0.96, "H2": -0.07}, "work_function_eV": {"clean": 4.92, "with_it": 4.99}, "d_band_centre_of_the_bonded_atoms_when_clean_eV": -0.32, "largest_move_of_a_slab_atom_Å": 0.43, "wavenumbers_cm-1": "1313i 312 377 562 782 1207", "structure_Å": "O1 0.00 0.00 0.41; H2 -1.00 0.92 0.45; Mo(s) 1.31 0.67 -0.95; Mo(s) -0.57 -1.35 -0.95; Si(s) -1.80 1.67 -0.80"}}, "run_times": ["a search for a fragment's poses with the learned potential PET-MAD (56 atoms): 151 s on 16 vCPUs (Intel Xeon).", "a search for a step's saddles with the learned potential PET-MAD (56 atoms): 410 s on 16 vCPUs (AMD EPYC).", "rev-vdW-DF2 search for a saddle and its ends in our DFT code, with the learned potential PET-MAD choosing the steps, 2 runs (56 atoms): 263 to 297 s each on 16 vCPUs (AMD EPYC).", "rev-vdW-DF2 relaxation of a slab in our DFT code (54 atoms): 20 s on 16 vCPUs (AMD EPYC).", "rev-vdW-DF2 single point on a slab in our DFT code, with a search for lower electronic states, 3 runs (54 to 56 atoms): 14 to 375 s each on 16 vCPUs (AMD EPYC, Intel Xeon).", "r²SCAN+rVV10 single point on a slab in our DFT code, with a search for lower electronic states, 2 runs (54 to 56 atoms): 96 to 105 s each on 16 vCPUs (AMD EPYC, Intel Xeon).", "optB88-vdW single point on a slab in our DFT code, with a search for lower electronic states, 2 runs (54 to 56 atoms): 19 to 60 s each on 16 vCPUs (AMD EPYC, Intel Xeon).", "RPBE single point on a slab in our DFT code, with a search for lower electronic states, 2 runs (54 to 56 atoms): 16 to 32 s each on 16 vCPUs (AMD EPYC).", "searches for saddles and their ends with a learned potential, and not DFT (56 atoms): 4 s on one shared H100.", "rev-vdW-DF2 force constants of an adsorbate by finite differences in our DFT code (56 atoms): 100 s on 16 vCPUs (AMD EPYC)."]}